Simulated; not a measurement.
{"formula": "Y5ScN6", "space_group": "C2/m", "property": "refractive index and optical absorption", "method": {"name": "r²SCAN by independent particles, moved to HSE06's gap, without excitons, local fields, phonons or spin–orbit coupling", "program": "dft", "known_error": "In our tests on 54 crystals with direct gaps over 1.2 eV, it missed the refractive index measured below the gap by 3% on average, while Abbe numbers were about a quarter too high, and absorption near the edge was often only half the measured."}, "notes": ["The onsets share the error of HSE06's gap. In our tests on 150 semiconductors to which it gave 1 to 4 eV, HSE06 missed the measured gap by 0.3 eV on average, and was up to about 1 eV too narrow in ionic ones.", "Coordinates of k are in the reciprocal axes of the conventional cell."], "caution": "Some of these results are doubtful; see the notes after them.", "structure": {"cell": {"a": 5.923, "b": 10.26, "c": 5.92, "beta": 109.47}, "sites": [["Y", "2a", 0, 0, 0], ["Y", "4g", 0, 0.335, 0], ["Y", "4h", 0, 0.1669, 0.5], ["Sc", "2d", 0, 0.5, 0.5], ["N", "4i", 0.2568, 0, 0.7452], ["N", "8j", 0.2443, 0.3375, 0.7455]], "relaxed_in": "r²SCAN", "starting_structure": "a calculated one from the Alexandria database"}, "values": {"refractive_index_at_long_wavelengths": 2.89, "electronic_permittivity": 8.37, "refractive_index_at_589_nm": 3.12, "refractive_index_at_589_nm_by_polarisation": {"at 54° from a": 3.09, "along b": 3.12, "at 34° from c": 3.15}, "birefringence_at_long_wavelengths": 0.008, "birefringence_at_589_nm": 0.064, "abbe_number": null, "onset_of_direct_absorption_at_1_per_μm_eV": 1.58, "onset_above_band_gap_eV": 0.51, "onset_of_direct_absorption_at_10_per_μm_eV": 1.72, "direct_absorption_at_589_nm_per_μm": 18, "efficiency_of_an_ideal_solar_cell_0.5_μm_thick_by_direct_absorption_percent": 18.2}, "ground_state": {"method": "r²SCAN", "program": "dft", "energy_above_hull_meV_per_atom": 35, "magnetic_order": "none"}, "notes_on_the_results": {"notes": ["Every transition is moved up by 0.60 eV, which makes the least direct gap 1.58 eV, as in HSE06. The band gap in HSE06 is 1.07 eV, and without phonons nothing is absorbed between the two.", "The transition across r²SCAN's least direct gap, at the zone-boundary point k = (0.5, 0.5, −0.5), is allowed: its Kane energy 2|p|²/m is 1.6 eV, as a mean over polarisations. Another strong transition lies only 0.03 eV higher, and isn't counted.", "The polarisations' onsets lie close together: their spread, from where one reaches 1 per μm to where all do, is 0.02 eV.", "Up to 9 eV, the mean ε₂, smoothed, has a peak of 5.3 at 4.0 eV.", "Light of 589 nm lies above the direct gap, so the index there is the real part of a complex one, which we haven't tested and which can change fast with the wavelength. The mean index doesn't rise from 656 nm to 486, where it is 3.33 and 2.88, so it has no Abbe number.", "Sunlight (AM1.5G) offers 45.0 mA/cm² above the band gap of 1.07 eV, of which a film 500 nm thick on a mirror, with no reflection at its front, absorbs 26.1. With only the radiative loss of a perfect absorber with that gap, a film's efficiency would be 18.2%. That counts only direct absorption. With so indirect a gap a real film also absorbs with a phonon's help, as silicon does, and could be far more efficient.", "The remaining notes are on the crystal's structure and ground state.", "At its size, the gap in r²SCAN is typically 20 to 40% too narrow, by our tests, and can be under half the real one."]}, "run_times": {"this_property": ["HSE06 single point with band energies (12 atoms, 100 k-points, bands at 5 k-points): 2.5 min on 16 vCPUs (Intel Xeon).", "r²SCAN single point with independent-particle optics, 2 runs (12 atoms, 192 k-points): 29 s (1 k-point for the optics, 46 empty bands) and 17 min (67 empty bands) on 4 vCPUs (Intel Xeon).", "Together these used 1.8 vCPU-hours."]}}